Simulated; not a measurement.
{"formula": "Rb2TlGeBr5", "space_group": "Cmc2_1", "property": "relaxed structure and formation energy", "method": {"name": "r²SCAN+rVV10", "program": "our DFT code"}, "notes": ["A learned potential took the relaxation's first steps, and DFT finished it. No distortion of lower symmetry was looked for, except any that an order of spins or orbitals brings, so the crystal may be unstable against one.", "The values with spin–orbit coupling rest on a further run, with no atom moved. All the others leave it out. In our tests on six compounds, our DFT code and VASP differed by 0.01 eV per atom on average in the coupling's effect on the formation energy.", "The hull is built from a list of measured and predicted phases of these elements, in the same method. Most of those were relaxed by a learned potential and then loosely by DFT, which in a few left the potential's cell as it was.", "Without spin–orbit coupling, which lowers free atoms of Tl, Pb, Bi and Po, the cohesive energy is too high.", "A label such as Rb1 counts that element's sites, in the structure's order.", "The formation energy is relative to bcc Rb, hcp Tl, diamond Ge and solid Br₂.", "Our list of phases has no other structure of this formula, so none was compared.", "Without spin–orbit coupling, the gap in r²SCAN+rVV10 of a halide of Tl or Pb is typically about 10% too narrow."], "structure": {"cell": {"a": 5.367, "b": 18.785, "c": 12.11}, "sites": [["Rb", "4a", 0, 0.104, 0], ["Rb", "4a", 0, 0.1422, 0.3682], ["Tl", "4a", 0, 0.2121, 0.6722], ["Ge", "4a", 0, 0.4679, 0.2489], ["Br", "4a", 0, 0.0274, 0.7214], ["Br", "4a", 0, 0.2829, 0.0131], ["Br", "4a", 0, 0.3359, 0.3323], ["Br", "4a", 0, 0.376, 0.6826], ["Br", "4a", 0, 0.4829, 0.941]], "relaxed_in": "r²SCAN+rVV10", "before_relaxation": {"source": "a calculated one from the Alexandria database", "space_group": "Cmc2_1", "cell": {"a": 5.374, "b": 19.27, "c": 13.392}, "sites": [["Rb", "4a", 0, 0.108, 0], ["Rb", "4a", 0, 0.145, 0.357], ["Tl", "4a", 0, 0.2085, 0.6554], ["Ge", "4a", 0, 0.4699, 0.2513], ["Br", "4a", 0, 0.0252, 0.7125], ["Br", "4a", 0, 0.2854, 0.0099], ["Br", "4a", 0, 0.3392, 0.3184], ["Br", "4a", 0, 0.3717, 0.681], ["Br", "4a", 0, 0.4836, 0.9283]]}}, "values": {"formation_energy_eV_per_atom": -1.283, "energy_above_hull_meV_per_atom": 36, "cohesive_energy_eV_per_atom": 3.0, "band_gap_eV": 2.01, "gap_is_direct": true, "least_direct_gap_eV": 2.01, "density_g_per_cm3": 4.61, "volume_Å3_per_atom": 33.92, "magnetic_order": "none", "formation_energy_with_spin_orbit_eV_per_atom": -1.262, "band_gap_with_spin_orbit_eV": 1.97, "least_direct_gap_with_spin_orbit_eV": 1.97, "dimensions_of_bonding": 3, "is_polar": true, "nearest_neighbours_Å": {"Ge–Br": 2.5, "Tl–Br": 3.08, "Rb–Br": 3.36}, "neighbours": {"Rb1": "9 Br at 3.36 to 3.67 Å", "Rb2": "8 Br at 3.50 to 3.67 Å and 1 Tl at 3.91 Å", "Tl": "6 Br at 3.08 to 3.52 Å and 1 Rb at 3.91 Å", "Ge": "5 Br (4 at 2.50 to 2.71 and 1 at 3.04 Å)", "Br1": "2 Ge at 2.71 Å (165° apart), 1 Tl at 3.52 Å and 3 Rb (1 at 3.64, 1 at 3.65 and 1 at 3.67 Å)", "Br2": "2 Tl at 3.31 Å and 3 Rb (1 at 3.36 and 2 at 3.50 Å)", "Br3": "1 Ge at 2.68 Å, 2 Tl at 3.43 Å and 3 Rb (2 at 3.55 and 1 at 3.66 Å)", "Br4": "1 Ge at 3.04 Å, 1 Tl at 3.08 Å (Ge–Br–Tl 167°) and 4 Rb (2 at 3.50 and 2 at 3.52 Å)", "Br5": "1 Ge at 2.50 Å and 4 Rb (2 at 3.59 and 2 at 3.67 Å)"}, "lowest_mixture_of_other_formulas": [{"formula": "Rb3Ge2Br7", "space_group": "P2_1/c", "share_of_atoms": 0.533, "formation_energy_eV_per_atom": -1.329, "structure_is_from": "the Materials Project"}, {"formula": "Rb4GeBr6", "space_group": "R-3c", "share_of_atoms": 0.244, "formation_energy_eV_per_atom": -1.627, "structure_is_by_analogy": true}, {"formula": "TlBr", "space_group": "Pm-3m", "share_of_atoms": 0.222, "formation_energy_eV_per_atom": -0.954, "structure_is_from": "the Materials Project"}], "energy_above_that_mixture_meV_per_atom": 36}, "notes_on_the_results": {"notes": ["Through its 6 Br, Tl shares edges with 2 Tl and 2 Ge, and a corner with 1 Ge. Through its 5 Br, Ge shares edges with 2 Tl, and corners with 1 Tl and 2 Ge (Ge–Br–Ge 165°). That count leaves out Rb.", "No moments survive from a start with parallel spins.", "The band gap is direct, at a point near k = (0.5, 0, 0). The conduction bands are as low at the zone-boundary point k = (0.5, 0.5, 0), to within 0.01 eV. Here k is in the reciprocal axes of the conventional cell."], "on_the_method": {"known_error": "On compounds with a large volume per atom in our tests, it missed measured formation enthalpies by 0.06 eV per atom and volumes by 1.7% on average. Its competing phases and elements may have used any of our builds. Put on one zero, their energies agreed within 0.13 meV per atom in nine of ten, but about one magnetic run in fifty ended in another state."}}, "run_times": {"relaxation_and_ground_state": ["The learned potential PET-MAD, first guess at the structure, which DFT may not use (18 atoms): 13 s on 4 vCPUs (Intel Xeon).", "Our DFT code, r²SCAN+rVV10 single point, 2 runs (18 atoms): 29 s (12 k-points) and 50 s (20 k-points, spin-polarised) on 4 vCPUs (Intel Xeon).", "Our DFT code, r²SCAN+rVV10 single point (18 atoms, 81 k-points): 15 s on 16 vCPUs (Intel Xeon).", "Our DFT code, r²SCAN+rVV10 relaxation (18 atoms, 20 k-points, 10 steps): 37 s on 16 vCPUs (Intel Xeon).", "Our DFT code, r²SCAN+rVV10 single point with band energies, 3 runs (18 atoms, 20 k-points): from 19 s (bands at 17 k-points) to 24 s (bands at 19 k-points) on 16 vCPUs (Intel Xeon), summing to 63 s.", "Our DFT code, r²SCAN+rVV10+SOC single point with band energies (18 atoms, 12 k-points, bands at 11 k-points): 11 s on 16 vCPUs (AMD EPYC).", "Together these used 40 vCPU-minutes."]}}